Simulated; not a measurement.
{"formula": "YScTeO6", "space_group": "P-31c", "property": "Seebeck coefficient against doping and temperature", "of": {"carriers": "holes"}, "method": {"name": "Boltzmann equation at a constant relaxation time, on HSE06's bands with spin–orbit coupling, as our own script fitted them to its levels and r²SCAN's", "program": "The DFT code and BoltzTraP2 26.3.1", "known_error": "In our only tests with gaps over 1 eV in r²SCAN, on three oxides and TiCoSb, whose gaps reach 2.2 eV, it fell short of all 14 measured coefficients, typically by a third. Our checks add no k-points between the lines that a note describes, so a value can occasionally be off by several times what they show, above all where many bands cross near an edge, as in a supercell."}, "notes": ["Each mass is that of one parabolic band with as many holes and the same conductivity or Seebeck coefficient.", "The values without an axis are for grains of all orientations side by side.", "While one sign of carrier conducts, the coefficient depends on how the relaxation time changes with energy, and not on its length. The second set of values has scattering in proportion to the density of states, which in doped crystals missed measurements by more, nearly always falling short, and sometimes had the wrong sign.", "Doping only moves the Fermi level in the static crystal's bands, which is crude at 10²¹ per cm³. Phonon drag and polarons are left out, and whether the crystal can be so doped or so heated isn't calculated.", "The remaining notes are on the crystal's structure and ground state.", "The gap in r²SCAN is typically 20 to 30% too narrow, by our tests."], "caution": "Some of these results are doubtful; see the notes after them.", "structure": {"cell": {"a": 5.288, "c": 9.586}, "sites": [["Y", "2b", 0, 0, 0], ["Sc", "2c", "1/3", "2/3", 0.25], ["Te", "2d", "2/3", "1/3", 0.25], ["O", "12i", 0.0255, 0.3697, 0.6379]], "relaxed_in": "r²SCAN", "starting_structure": "a calculated one from the Alexandria database"}, "values": {"net_doping_per_cm3": [1e+18, 1e+19, 1e+20, 1e+21], "seebeck_coefficient_microvolt_per_K": {"300 K": [806, 607, 410, 220], "600 K": [874, 675, 477, 279], "900 K": [899, 700, 502, 303]}, "seebeck_coefficient_with_scattering_by_density_of_states_microvolt_per_K": {"300 K": [737, 539, 343, 168], "600 K": [864, 665, 468, 276], "900 K": [906, 708, 510, 313]}, "seebeck_coefficient_by_axis_microvolt_per_K": {"a": {"300 K": [784, 586, 388, 198], "600 K": [852, 653, 455, 257], "900 K": [881, 683, 484, 286]}, "c": {"300 K": [832, 634, 436, 245], "600 K": [893, 694, 496, 297], "900 K": [912, 713, 515, 315]}}, "conductivity_over_relaxation_time_1e18_per_ohm_m_s": {"300 K": [0.0047, 0.047, 0.47, 4.4], "600 K": [0.0036, 0.036, 0.36, 3.5], "900 K": [0.0031, 0.031, 0.31, 3.0]}, "conductivity_over_relaxation_time_by_axis_1e18_per_ohm_m_s": {"a": {"300 K": [0.004, 0.04, 0.39, 3.5], "600 K": [0.0025, 0.025, 0.25, 2.4], "900 K": [0.002, 0.02, 0.2, 1.9]}, "c": {"300 K": [0.0063, 0.063, 0.63, 6.1], "600 K": [0.0058, 0.058, 0.58, 5.7], "900 K": [0.0053, 0.053, 0.53, 5.3]}}, "fermi_level_below_the_valence_band_top_eV": {"300 K": [-0.18, -0.12, -0.06, 0.01], "600 K": [-0.42, -0.3, -0.18, -0.05], "900 K": [-0.67, -0.49, -0.31, -0.13]}, "conductivity_mass_in_electron_masses": {"300 K": [5.9, 5.9, 6.0, 6.4], "600 K": [7.8, 7.8, 7.9, 8.1], "900 K": [9.1, 9.1, 9.2, 9.3]}, "seebeck_mass_in_electron_masses": {"300 K": [11, 11, 11, 11], "600 K": [9.5, 9.5, 9.5, 9.3], "900 K": [7.7, 7.7, 7.7, 7.5]}, "highest_power_factor_over_relaxation_time_1e10_W_per_m_K2_s": {"300 K": 21, "600 K": 27, "900 K": 28}, "doping_at_that_power_factor_per_cm3": {"300 K": 1e+21, "600 K": 1e+21, "900 K": 1e+21}, "seebeck_coefficient_at_that_power_factor_microvolt_per_K": {"300 K": 220, "600 K": 279, "900 K": 303}, "gap_of_these_bands_eV": 5.36}, "ground_state": {"method": "r²SCAN", "program": "dft", "energy_above_hull_meV_per_atom": 33, "magnetic_order": "none"}, "notes_on_the_results": {"notes": ["The holes are so heavy that they may hop rather than move in bands, which the calculation assumes.", "The bands are r²SCAN's, corrected by a fit to HSE06's own levels at 38 k-points. Near the edges the fit misses a point that is left out of it by about 3 meV, on average.", "The bands have a gap of 5.36 eV, against a gap of 4.15 eV in r²SCAN with spin–orbit coupling.", "Within 0.3 eV of their top, the valence bands have maxima at M (3 valleys), at Γ (one valley, shared by 2 bands, 0.03 eV lower), at L (3 valleys, 0.07 eV lower), at a point near k = (0.14, 0, 0) (one valley, 0.10 eV lower) and further off at other points. Here k is in the reciprocal axes of the conventional cell. Valleys with a barrier of under 15 meV between them count as one. Where two bands cross, the interpolation can make the crossing look like a valley.", "The sums count the calculated bands' states within 1.2 eV of the band edges, with BoltzTraP2's limit on the Fermi function's argument (fd._FD_XMAX) set to 60. For the second set, our script finds the mean squared velocity at each energy in bins of 0.005 meV, on up to eight randomly shifted k-meshes.", "BoltzTraP2 interpolated the bands from 296 k-points that symmetry leaves distinct, and misses further points near the edges by about 1 meV. The crystal's lattice planes lie up to 9.6 Å apart, so each k-point near a band edge was put on a line of 16 across the zone, at right angles to those planes. As a check, the sums were repeated with lines of half as many, and with a Fourier series that is smoother from one line to the next, each time with other random shifts. That changes the given tables of Seebeck coefficients and conductivities by 4% or less, with a coefficient's size taken as at least 86 μV/K and at most 500.", "The highest power factor is sought among the dopings of 10¹⁷ to 10²¹ per cm³ that give the coefficient the carriers' own sign, and leave the Fermi level within 0.5 eV of the gap. At 300, 600 and 900 K it is still rising at one of those limits."]}, "run_times": {"this_property": ["r²SCAN+SOC single point with band energies, 5 runs (18 atoms, 48 k-points): from 9 s (bands at 8 k-points) to 28 s (bands at 61 k-points) on 16 vCPUs, summing to 89 s.", "Gaussian-process model of a hybrid's correction to the bands, 3 runs: 1 to 2 s each on 4 vCPUs (Intel Xeon), summing to 5 s.", "HSE06+SOC single point with band energies, 4 runs (18 atoms, 32 k-points, light settings): from 67 s (bands at 6 k-points) to 3.2 min (bands at 9 k-points) on 32 vCPUs, summing to 8.5 min.", "r²SCAN+SOC single point with band energies, 2 runs (18 atoms, 48 k-points): 44 s (bands at 87 k-points) and 45 s (bands at 88 k-points) on 16 vCPUs (Intel Xeon).", "BoltzTraP2, band interpolation and Boltzmann transport, 3 runs (18 atoms, 15 bands): from 19 s (152 irreducible k-points) to 23 s (296 irreducible k-points) on 4 vCPUs (AMD EPYC), summing to 63 s.", "BoltzTraP2, band interpolation and search for valleys (18 atoms, 15 bands, 127 irreducible k-points): 3 s on 4 vCPUs (AMD EPYC).", "Together these used 5.4 vCPU-hours."]}}